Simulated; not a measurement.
{"formula": "Sc6CoNi2", "space_group": "Immm", "property": "Bader charges", "method": {"name": "r²SCAN, with Bader's analysis of the density", "program": "our DFT code", "known_error": "In our tests on over 100 crystals, our DFT code's and VASP's mean charges of an element differed by 0.01 e in the median, and by about 0.3 e at most, in perchlorates, where our DFT code's match a calculation with all the electrons."}, "notes": ["Sites are numbered by element in the order of the structure's list, and are given only where an element's atoms differ by 0.05 e or more.", "A Bader charge is not an oxidation state: in a salt it's usually smaller, and in an alloy it also counts how the atoms share the space.", "Our own script averages the atoms' charges, and gives any maximum of the density on a bond between two like atoms of a non-metal or metalloid to those atoms.", "Electrons between the atoms, as in an electride, count as an atom's unless the density has a maximum there.", "The remaining notes are on the crystal's structure and ground state.", "r²SCAN puts the magnetic metals Cr, Fe and Co too low in energy beside many of their compounds, so one that has been made can seem unstable, most of all where that element is among its competing phases.", "r²SCAN can give a metal moments that are too large, or that the real one lacks, and can choose the wrong order."], "structure": {"cell": {"a": 8.691, "b": 8.779, "c": 8.831}, "sites": [["Sc", "8l", 0, 0.3291, 0.2952], ["Sc", "8m", 0.1756, 0, 0.2618], ["Sc", "8n", 0.1883, 0.2574, 0], ["Co", "2a", 0, 0, 0], ["Co", "2d", 0.5, 0, 0.5], ["Ni", "4e", 0.3478, 0, 0], ["Ni", "4h", 0, 0.126, 0.5]], "relaxed_in": "r²SCAN", "starting_structure": "a calculated one from the Alexandria database"}, "values": {"mean_charges_e": {"Sc": 1.18, "Co": -2.69, "Ni": -1.94}, "charges_of_unlike_sites_e": {"Sc1": 1.21, "Sc2": 1.21, "Sc3": 1.13, "Co1": -2.49, "Co2": -2.9}, "mean_basin_volumes_Å3": {"Sc": 14.0, "Co": 32.0, "Ni": 23.9}, "electrons_outside_the_atoms_per_formula_unit": 0.52}, "ground_state": {"method": "r²SCAN", "program": "our DFT code", "energy_above_hull_meV_per_atom": 38, "magnetic_order": "antiferromagnetic"}, "notes_on_the_results": {"notes": ["The density has maxima away from the nuclei, whose 0.52 electrons per formula unit belong to no atom.", "The basins leave out 3% of the cell, where the density is under 0.001 electrons per bohr³ or belongs to no atom."]}, "run_times": {"this_property": ["Our DFT code, r²SCAN single point with Bader charges (36 atoms, 128 k-points, spin-polarised): 3.4 min on 16 vCPUs (AMD EPYC)."]}}